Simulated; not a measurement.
{"formula": "Mg2HgCdS4", "space_group": "I-42m", "property": "point defect", "of": {"defect": "Cd vacancy"}, "method": {"name": "HSE06 supercell at one k-point, with the atoms held where r²SCAN left them after a search in PBEsol, and corrected for its size", "program": "VASP 6.6.1, with our DFT code for the band gap and the permittivities, and pydefect 0.10.1 for the correction", "known_error": "This sort of defect wasn't checked systematically, but donors' levels deeper than 0.1 eV were 0.3 eV from measured ones on average, and anion vacancies' 0.5 eV; it binds localised holes less deeply than our study in r²SCAN, by up to 2 eV in the widest gaps."}, "notes": ["Charges from +4 to −2 were calculated, in a supercell of 48 atoms whose images lie 10.8 Å apart. There, at one mean-value k-point, away from Γ, VASP relaxed 42 defect structures with PBEsol, and then, with r²SCAN, the best at each charge that the defect held. A relaxation stops, often at its first step in the second functional, once it is predicted to gain under 4 meV more in the first or 8 meV in the second, and that gain is counted. One that runs out of steps may have up to 50 meV left. The size correction (after Kumagai and Oba) uses a static permittivity of 8.8 to 9.6 by axis.", "VASP then ran HSE06 on six of the defect's structures and on the perfect cell, with the atoms held. Those are the states that were stable in r²SCAN or might become so, and the hybrid hasn't tested any other charge. The valence-band top is the perfect cell's highest level, moved by r²SCAN's step from its k-point to the true top, and the gap of 2.6 eV is HSE06's by our DFT code. These values leave out spin–orbit coupling, which hardly changes the ground state's gap.", "Only the nearest neighbours are listed, so longer bonds may be left out.", "The remaining notes are on the crystal's structure and ground state.", "The gap in r²SCAN is typically 20 to 30% too narrow, by our tests."], "caution": "Some of these results are doubtful; see the notes after them.", "structure": {"cell": {"a": 5.799, "c": 11.475}, "sites": [["Mg", "4d", 0, 0.5, 0.25], ["Hg", "2a", 0, 0, 0], ["Cd", "2b", 0, 0, 0.5], ["S", "8i", 0.2479, 0.2479, 0.3673]], "relaxed_in": "r²SCAN", "starting_structure": "a calculated one from the Alexandria database"}, "values": {"host_band_gap_eV": 2.58, "stable_charges": [4, 2, 0, -2], "further_charges_may_be_stable": true, "transition_levels": [{"charges": "+4/+2", "above_valence_band_eV": 0.23, "below_conduction_band_eV": 2.36}, {"charges": "+2/0", "above_valence_band_eV": 0.85, "below_conduction_band_eV": 1.73}, {"charges": "0/-2", "above_valence_band_eV": 1.42, "below_conduction_band_eV": 1.17}]}, "ground_state": {"method": "r²SCAN", "program": "our DFT code", "energy_above_hull_meV_per_atom": 27, "magnetic_order": "none"}, "notes_on_the_results": {"notes": ["As the Fermi level rises through the gap, the defect's charge goes from +4 to +2, then 0, then −2. (+4/+2) lies 0.23 eV above the valence-band top and 2.36 eV below the conduction-band bottom. It takes more than one electron at once, but there the charge +3 lies 0.07 eV higher, so near that a negative U isn't shown. (+2/0) lies 0.85 eV above the valence-band top and 1.73 eV below the conduction-band bottom. It takes more than one electron at once, and there the charge +1 lies at most 0.85 eV higher (which is what a free hole adds to the charge of 0), so the size of any negative U isn't known. (0/−2) lies 1.42 eV above the valence-band top and 1.17 eV below the conduction-band bottom. It takes more than one electron at once (negative U), and there the charge −1 lies 0.36 eV higher.", "Counting from the valence-band top, the study from r²SCAN's energies, in the same gap, has (+4/+3) at 0.02 eV; (+3/+2) at 0.28 eV; (+2/0) at 0.74 eV; (0/−1) unsettled at 1.14 eV; (−1/−2) at 1.47 eV. That study's energy at a charge of −1 isn't plain r²SCAN's, whose self-interaction tends to spread a carrier. The trapped hole's energy is taken from its orbital, as calculated in the same structure without that carrier.", "At a charge of −2, its 4 nearest S (at first 2.54 Å away) move about 0.1 Å inwards. At a charge of 0, one S atom nearby moves 1.0 Å towards the site, and then has 1 S at 2.12 Å and 2 Mg at 2.49 to 2.52 Å, while one other S atom moves 1.0 Å towards the site. At a charge of +2, one S atom nearby moves 1.0 Å towards the site, and then has 1 S at 2.12 Å and 2 Mg at 2.49 Å, while 3 other S atoms move 0.9 to 1.0 Å, and 4 atoms have between them formed 2 S–S bonds of 2.12 Å. At a charge of +4, one S atom nearby moves 2.2 Å, into the empty site, and then has 2 S at 2.00 to 2.10 Å, while one other S atom moves 2.1 Å towards the site, and 4 atoms have between them formed 3 S–S bonds of 2.00 to 2.11 Å.", "With self-interaction taken out, the study in r²SCAN traps a hole 1.47 eV from the valence-band top, at a charge of −1. Methods can differ by half an eV or more on such a carrier, even on one structure.", "At a charge of 0 or above, the vacancy's holes can bond the anions around it in many ways. So further starting structures brought those anions together, or moved one towards the empty site. The most promising new structures, if any, were also relaxed in r²SCAN, and count where it finds them clearly lower. A still lower one isn't ruled out. That near the valence-band top, and at so high a charge, (+4/+2) may not lie in the gap at all, given the error of the correction for the cell's size.", "HSE06 often makes so wide a gap too narrow, by a few tenths of an eV or, in the widest, by over 2 eV, so levels may lie further from one edge or both than is given, and one just inside the true gap may be missed."]}, "run_times": {"this_property": ["Our DFT code, r²SCAN single point (8 atoms, 75 k-points): 7 s on 4 vCPUs (AMD EPYC).", "Our DFT code, HSE06 single point with band energies (8 atoms, 75 k-points, bands at 1 k-point): 42 s on 16 vCPUs (AMD EPYC).", "Our DFT code, r²SCAN single point with band energies (8 atoms, 5×5×5 k-mesh, bands at 4 k-points): 7 s on 4 vCPUs (AMD EPYC).", "Our DFT code, r²SCAN DFPT Γ-point phonons, permittivity and Born charges with their ground state (8 atoms, 75 k-points, further k-points of its own for the field's response): 22 s on 16 vCPUs (AMD EPYC).", "pydefect, finite-size charge corrections, 53 runs: 2 to 4 s each on 4 vCPUs, summing to 2.3 min.", "Its runs, timed or not, include those on the perfect crystal, and the semilocal search for the defect's structures."]}}